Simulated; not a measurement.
{"formula": "Al2VCl8", "space_group": "C2/c", "property": "infrared spectrum", "method": {"name": "r²SCAN+U+rVV10 (U = 1 eV on V), from the harmonic vibrations at Γ and the Born charges, with those charges from Berry phases, and with the electronic permittivity in HSE06", "program": "dft", "known_error": "In our tests of r²SCAN on 200 measured infrared and Raman lines of 41 crystals, half of the frequencies were within 1.6% and nine in ten within 7%, soft ones worst, but no intensity was compared with a measurement; none of those tests was on a magnet."}, "notes": ["In our tests HSE06's electronic permittivity was 5% below the measured one in MnO, and 7 to 25% below PBEsol+U's in four oxides.", "By symmetry, the optical modes are 16Ag + 17Bg, seen in Raman spectra alone; and 15Au + 15Bu, seen in infrared spectra alone.", "Only a few kinds of bond are examined in naming a mode's motion, so it may also stretch others.", "The lines are at their harmonic, transverse frequencies. Stability away from Γ wasn't calculated. Intensities are areas, averaged over directions and for a mole of the formula as it's written. A relative one has the largest as 100, and is null where symmetry forbids the line. Brackets give the direction of the field that is absorbed. Only the main shares of the kinetic energy are given.", "The remaining notes are on the crystal's structure and ground state.", "In our tests on five chlorides and bromides, the gap in r²SCAN with a U was up to 1.5 eV too narrow.", "r²SCAN+U+rVV10 can choose the wrong magnetic order, or give one to a crystal that really has none."], "caution": "The crystal's structure or ground state is in some doubt; see the notes after the results.", "structure": {"cell": {"a": 16.888, "b": 7.51, "c": 11.634, "beta": 131.62}, "sites": [["Al", "8f", 0.0897, 0.2549, 0.0351], ["V", "4e", 0, 1.0091, 0.25], ["Cl", "8f", 0.0703, 0.2282, 0.6873], ["Cl", "8f", 0.0884, 0.251, 0.2203], ["Cl", "8f", 0.1598, 0.015, 0.03], ["Cl", "8f", 0.164, 0.4888, 0.0511]], "relaxed_in": "r²SCAN+U+rVV10 (U = 1 eV on V)", "starting_structure": "a calculated one from the Materials Project"}, "values": {"infrared_active_lines": 30, "strongest_line_cm-1": 470, "its_intensity_km_per_mol": 636, "total_intensity_km_per_mol": 2045, "highest_polar_longitudinal_frequency_cm-1": 575, "lines": [{"frequency_cm-1": 54, "symmetry": "Bg", "relative_intensity": null, "raman_active": true, "kinetic_energy": "Cl 81%, V 16%", "motion": "turns AlCl₄ groups"}, {"frequency_cm-1": 60, "symmetry": "Bg", "relative_intensity": null, "raman_active": true, "kinetic_energy": "Cl 81%", "motion": "shifts AlCl₄ groups"}, {"frequency_cm-1": 61, "symmetry": "Ag", "relative_intensity": null, "raman_active": true, "kinetic_energy": "Cl 93%", "motion": "turns AlCl₄ groups"}, {"frequency_cm-1": 64, "symmetry": "Bu (⊥ b)", "relative_intensity": 0, "raman_active": false, "kinetic_energy": "Cl 84%", "motion": "shifts AlCl₄ groups"}, {"frequency_cm-1": 65, "symmetry": "Ag", "relative_intensity": null, "raman_active": true, "kinetic_energy": "Cl 79%"}, {"frequency_cm-1": 68, "symmetry": "Au (∥ b)", "relative_intensity": 0, "raman_active": false, "kinetic_energy": "Cl 84%", "motion": "shifts AlCl₄ groups"}, {"frequency_cm-1": 74, "symmetry": "Bg", "relative_intensity": null, "raman_active": true, "kinetic_energy": "Cl 91%", "motion": "turns AlCl₄ groups"}, {"frequency_cm-1": 81, "symmetry": "Bg", "relative_intensity": null, "raman_active": true, "kinetic_energy": "Cl 87%"}, {"frequency_cm-1": 83, "symmetry": "Bu (⊥ b)", "relative_intensity": 0, "raman_active": false, "kinetic_energy": "Cl 96%", "motion": "turns AlCl₄ groups"}, {"frequency_cm-1": 84, "symmetry": "Ag", "relative_intensity": null, "raman_active": true, "kinetic_energy": "Cl 82%, Al 16%"}, {"frequency_cm-1": 86, "symmetry": "Bg", "relative_intensity": null, "raman_active": true, "kinetic_energy": "Cl 73%, V 16%"}, {"frequency_cm-1": 93, "symmetry": "Au (∥ b)", "relative_intensity": 0, "raman_active": false, "kinetic_energy": "Cl 97%", "motion": "turns AlCl₄ groups"}, {"frequency_cm-1": 94, "symmetry": "Ag", "relative_intensity": null, "raman_active": true, "kinetic_energy": "Cl 85%"}, {"frequency_cm-1": 94, "symmetry": "Au (∥ b)", "relative_intensity": 0, "raman_active": false, "kinetic_energy": "Cl 96%", "motion": "turns AlCl₄ groups"}, {"frequency_cm-1": 104, "symmetry": "Bu (⊥ b)", "relative_intensity": 1, "raman_active": false, "kinetic_energy": "Cl 92%", "motion": "turns AlCl₄ groups"}, {"frequency_cm-1": 104, "symmetry": "Au (∥ b)", "relative_intensity": 0, "raman_active": false, "kinetic_energy": "Cl 84%"}, {"frequency_cm-1": 105, "symmetry": "Ag", "relative_intensity": null, "raman_active": true, "kinetic_energy": "Cl 87%"}, {"frequency_cm-1": 106, "symmetry": "Bg", "relative_intensity": null, "raman_active": true, "kinetic_energy": "Cl 86%"}, {"frequency_cm-1": 119, "symmetry": "Bg", "relative_intensity": null, "raman_active": true, "kinetic_energy": "Cl 89%", "motion": "bends AlCl₄ groups"}, {"frequency_cm-1": 123, "symmetry": "Bu (⊥ b)", "relative_intensity": 3, "raman_active": false, "kinetic_energy": "Cl 83%"}, {"frequency_cm-1": 123, "symmetry": "Ag", "relative_intensity": null, "raman_active": true, "kinetic_energy": "Cl 81%"}, {"frequency_cm-1": 124, "symmetry": "Ag", "relative_intensity": null, "raman_active": true, "kinetic_energy": "Cl 82%"}, {"frequency_cm-1": 133, "symmetry": "Au (∥ b)", "relative_intensity": 0, "raman_active": false, "kinetic_energy": "Cl 91%", "motion": "bends AlCl₄ groups"}, {"frequency_cm-1": 139, "symmetry": "Bu (⊥ b)", "relative_intensity": 0, "raman_active": false, "kinetic_energy": "Cl 91%", "motion": "bends AlCl₄ groups"}, {"frequency_cm-1": 150, "symmetry": "Bu (⊥ b)", "relative_intensity": 3, "raman_active": false, "kinetic_energy": "Cl 67%, Al 21%", "motion": "bends AlCl₄ groups"}, {"frequency_cm-1": 151, "symmetry": "Au (∥ b)", "relative_intensity": 0, "raman_active": false, "kinetic_energy": "Cl 86%", "motion": "bends AlCl₄ groups"}, {"frequency_cm-1": 154, "symmetry": "Ag", "relative_intensity": null, "raman_active": true, "kinetic_energy": "Cl 80%, Al 17%", "motion": "bends AlCl₄ groups"}, {"frequency_cm-1": 157, "symmetry": "Bu (⊥ b)", "relative_intensity": 4, "raman_active": false, "kinetic_energy": "Cl 80%", "motion": "bends AlCl₄ groups"}, {"frequency_cm-1": 158, "symmetry": "Bg", "relative_intensity": null, "raman_active": true, "kinetic_energy": "Cl 74%, Al 16%", "motion": "bends AlCl₄ groups"}, {"frequency_cm-1": 162, "symmetry": "Au (∥ b)", "relative_intensity": 2, "raman_active": false, "kinetic_energy": "Cl 73%, Al 19%", "motion": "bends AlCl₄ groups"}, {"frequency_cm-1": 167, "symmetry": "Bg", "relative_intensity": null, "raman_active": true, "kinetic_energy": "Cl 72%", "motion": "bends AlCl₄ groups"}, {"frequency_cm-1": 169, "symmetry": "Bu (⊥ b)", "relative_intensity": 0, "raman_active": false, "kinetic_energy": "Cl 79%", "motion": "bends AlCl₄ groups"}, {"frequency_cm-1": 175, "symmetry": "Au (∥ b)", "relative_intensity": 0, "raman_active": false, "kinetic_energy": "Cl 73%", "motion": "bends AlCl₄ groups"}, {"frequency_cm-1": 184, "symmetry": "Ag", "relative_intensity": null, "raman_active": true, "kinetic_energy": "Cl 89%", "motion": "bends AlCl₄ groups"}, {"frequency_cm-1": 185, "symmetry": "Bg", "relative_intensity": null, "raman_active": true, "kinetic_energy": "Cl 79%", "motion": "bends AlCl₄ groups"}, {"frequency_cm-1": 203, "symmetry": "Ag", "relative_intensity": null, "raman_active": true, "kinetic_energy": "Cl 99%"}, {"frequency_cm-1": 205, "symmetry": "Bg", "relative_intensity": null, "raman_active": true, "kinetic_energy": "Cl 87%", "motion": "bends AlCl₄ groups"}, {"frequency_cm-1": 212, "symmetry": "Au (∥ b)", "relative_intensity": 0, "raman_active": false, "kinetic_energy": "Cl 95%", "motion": "bends AlCl₄ groups"}, {"frequency_cm-1": 219, "symmetry": "Bu (⊥ b)", "relative_intensity": 3, "raman_active": false, "kinetic_energy": "Cl 85%", "motion": "bends AlCl₄ groups"}, {"frequency_cm-1": 225, "symmetry": "Au (∥ b)", "relative_intensity": 0, "raman_active": false, "kinetic_energy": "Cl 90%", "motion": "bends AlCl₄ groups"}, {"frequency_cm-1": 248, "symmetry": "Ag", "relative_intensity": null, "raman_active": true, "kinetic_energy": "Cl 93%", "motion": "bends AlCl₄ groups"}, {"frequency_cm-1": 258, "symmetry": "Bu (⊥ b)", "relative_intensity": 15, "raman_active": false, "kinetic_energy": "V 51%, Cl 49%", "motion": "stretches V–Cl"}, {"frequency_cm-1": 266, "symmetry": "Ag", "relative_intensity": null, "raman_active": true, "kinetic_energy": "V 54%, Cl 44%", "motion": "stretches V–Cl"}, {"frequency_cm-1": 266, "symmetry": "Bg", "relative_intensity": null, "raman_active": true, "kinetic_energy": "Cl 52%, V 46%", "motion": "stretches V–Cl"}, {"frequency_cm-1": 273, "symmetry": "Au (∥ b)", "relative_intensity": 16, "raman_active": false, "kinetic_energy": "Cl 53%, V 46%", "motion": "stretches V–Cl"}, {"frequency_cm-1": 274, "symmetry": "Bu (⊥ b)", "relative_intensity": 15, "raman_active": false, "kinetic_energy": "V 55%, Cl 43%", "motion": "stretches V–Cl"}, {"frequency_cm-1": 277, "symmetry": "Bg", "relative_intensity": null, "raman_active": true, "kinetic_energy": "V 54%, Cl 44%", "motion": "stretches V–Cl"}, {"frequency_cm-1": 343, "symmetry": "Au (∥ b)", "relative_intensity": 2, "raman_active": false, "kinetic_energy": "Cl 98%", "motion": "stretches Al–Cl symmetrically"}, {"frequency_cm-1": 343, "symmetry": "Bg", "relative_intensity": null, "raman_active": true, "kinetic_energy": "Cl 98%", "motion": "stretches Al–Cl symmetrically"}, {"frequency_cm-1": 345, "symmetry": "Bu (⊥ b)", "relative_intensity": 3, "raman_active": false, "kinetic_energy": "Cl 98%", "motion": "stretches Al–Cl symmetrically"}, {"frequency_cm-1": 347, "symmetry": "Ag", "relative_intensity": null, "raman_active": true, "kinetic_energy": "Cl 99%", "motion": "stretches Al–Cl symmetrically"}, {"frequency_cm-1": 442, "symmetry": "Ag", "relative_intensity": null, "raman_active": true, "kinetic_energy": "Al 60%, Cl 39%", "motion": "stretches Al–Cl antisymmetrically"}, {"frequency_cm-1": 446, "symmetry": "Bg", "relative_intensity": null, "raman_active": true, "kinetic_energy": "Al 60%, Cl 38%", "motion": "stretches Al–Cl antisymmetrically"}, {"frequency_cm-1": 448, "symmetry": "Bu (⊥ b)", "relative_intensity": 45, "raman_active": false, "kinetic_energy": "Al 59%, Cl 39%", "motion": "stretches Al–Cl antisymmetrically"}, {"frequency_cm-1": 452, "symmetry": "Au (∥ b)", "relative_intensity": 17, "raman_active": false, "kinetic_energy": "Al 61%, Cl 39%", "motion": "stretches Al–Cl antisymmetrically"}, {"frequency_cm-1": 470, "symmetry": "Bu (⊥ b)", "relative_intensity": 100, "raman_active": false, "kinetic_energy": "Al 67%, Cl 32%", "motion": "stretches Al–Cl antisymmetrically"}, {"frequency_cm-1": 471, "symmetry": "Ag", "relative_intensity": null, "raman_active": true, "kinetic_energy": "Al 65%, Cl 34%", "motion": "stretches Al–Cl antisymmetrically"}, {"frequency_cm-1": 474, "symmetry": "Bg", "relative_intensity": null, "raman_active": true, "kinetic_energy": "Al 65%, Cl 34%", "motion": "stretches Al–Cl antisymmetrically"}, {"frequency_cm-1": 495, "symmetry": "Au (∥ b)", "relative_intensity": 0, "raman_active": false, "kinetic_energy": "Al 66%, Cl 34%", "motion": "stretches Al–Cl antisymmetrically"}, {"frequency_cm-1": 540, "symmetry": "Ag", "relative_intensity": null, "raman_active": true, "kinetic_energy": "Al 66%, Cl 34%", "motion": "stretches Al–Cl antisymmetrically"}, {"frequency_cm-1": 546, "symmetry": "Bu (⊥ b)", "relative_intensity": 20, "raman_active": false, "kinetic_energy": "Al 65%, Cl 35%", "motion": "stretches Al–Cl antisymmetrically"}, {"frequency_cm-1": 546, "symmetry": "Au (∥ b)", "relative_intensity": 68, "raman_active": false, "kinetic_energy": "Al 65%, Cl 35%", "motion": "stretches Al–Cl antisymmetrically"}, {"frequency_cm-1": 548, "symmetry": "Bg", "relative_intensity": null, "raman_active": true, "kinetic_energy": "Al 66%, Cl 34%", "motion": "stretches Al–Cl antisymmetrically"}]}, "ground_state": {"method": "r²SCAN+U+rVV10", "program": "dft", "energy_above_hull_meV_per_atom": 24, "magnetic_order": "antiferromagnetic", "kind_of_order_is_decided_in_this_method": false}, "notes_on_the_results": {"notes": ["The Born charges, as means over directions and each element's atoms, are 2.43 for Al, 1.69 for V and −0.82 for Cl. A line's dipole needn't follow from the mean Born charges, since their principal values run from 1.92 to 2.84 for Al, from 1.39 to 2.01 for V and from −1.69 to −0.35 for Cl.", "The remaining notes are on the crystal's structure and ground state.", "The magnetic order is undecided, since the lowest states are too close to rank with confidence.", "The gap depends on the order: in r²SCAN+U+rVV10 and on the same k-points, another state, with a net moment of 3.0 μB per formula unit, has a gap that is 0.07 eV narrower."]}, "run_times": {"this_property": ["r²SCAN+U+rVV10 finite-difference Γ-point phonons with their ground state (22 atoms, 18 k-points, spin-polarised): 11 min on 16 vCPUs (AMD EPYC).", "r²SCAN+U+rVV10 single point with Berry-phase polarisation, 34 runs (22 atoms, 3×3×3 k-mesh, spin-polarised): 12 to 25 s each on 16 vCPUs (AMD EPYC), summing to 11 min.", "HSE06 single point (22 atoms, 9 k-points, spin-polarised): 50 s on 16 vCPUs (AMD EPYC).", "HSE06 DFPT permittivity and Born charges with their ground state (22 atoms, 9 k-points, further k-points of its own for the field's response, spin-polarised): 4.1 min on 32 vCPUs (AMD EPYC).", "Together these used 8.4 vCPU-hours."]}}